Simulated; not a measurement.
{"formula": "FeCrTe4", "space_group": "P2/m", "property": "magnetic ground state among collinear orders", "method": {"name": "r²SCAN+rVV10", "program": "dft", "known_error": "On metals of V to Ni other than oxides and halides in our tests, it told rightly whether a magnet has a net moment or is an antiferromagnet in 82 of 96, made strong magnets' net moments 14% too large on average, and gave moments to 13 of 22 that have no magnetic order. Its competing phases and elements may have used any of our builds. Put on one zero, their energies agreed within 0.13 meV per atom in nine of ten, but about one magnetic run in fifty ended in another state."}, "notes": ["The moments are spins alone, and a site's is that within a sphere whose radius is about 0.4 of its atom's shortest bond.", "A label such as Te1 counts that element's sites, in the structure's order.", "The values with spin–orbit coupling rest on a further run, with no atom moved and the spins started along c. All the others leave it out.", "Plain r²SCAN's moments in the antiferromagnetic metals that we tested were about right where the measured ones are large, but 1 to 2 μB too high where those are about 2 μB or less. Plain r²SCAN also gives moments, small or large, to many metals that have no magnetic order."], "caution": "Some of these results are doubtful; see the notes after them.", "structure": {"cell": {"a": 5.866, "b": 3.939, "c": 6.622, "beta": 90.68}, "sites": [["Fe", "1a", 0, 0, 0], ["Cr", "1f", 0, 0.5, 0.5], ["Te", "2m", 0.2562, 0, 0.6706], ["Te", "2n", 0.239, 0.5, 0.158]], "relaxed_in": "r²SCAN+rVV10", "starting_structure": "a calculated one from the Alexandria database"}, "values": {"magnetic_order": "antiferromagnetic", "kind_of_order_is_decided_in_this_method": true, "net_moment_μB_per_formula_unit": 0.0, "site_moments_μB": {"Fe": [2.49, -2.49], "Cr": [3.06, -3.06], "Te1": [0.1, -0.1], "Te2": [0.14, -0.14]}, "with_spin_orbit": {"sizes_of_spin_moments_μB": {"Fe": 2.5, "Cr": 3.07}}, "without_it_on_the_same_k_points": {"sizes_of_spin_moments_μB": {"Fe": 2.49, "Cr": 3.06}}, "list_of_orders": [{"order": "parallel spins", "energy_meV_per_magnetic_atom": 0}, {"order": "the ground state's order (spins opposed in none of the Cr–Fe pairs at 3.83 Å, none of the Fe–Fe pairs at 3.91 Å and all at 5.94 Å)", "energy_meV_per_magnetic_atom": 0.5}, {"order": "spins opposed in half of the Cr–Fe pairs at 3.83 Å, all of the Fe–Fe pairs at 3.91 Å and all at 5.94 Å", "energy_meV_per_magnetic_atom": 13.2}, {"order": "Cr opposed to Fe (spins opposed in all of the Cr–Fe pairs at 3.83 Å, none of the Fe–Fe pairs at 3.91 Å and none at 5.94 Å)", "energy_meV_per_magnetic_atom": 82}]}, "ground_state": {"method": "r²SCAN+rVV10", "program": "dft", "energy_above_hull_meV_per_atom": 32}, "notes_on_the_results": {"notes": ["By their coarse meshes of k-points, the list's energies can be several meV off.", "Spins are parallel out to 3.94 Å, and opposed in all of the Cr–Cr pairs at 5.87 Å and in all of the Fe–Fe pairs at 5.87 Å. The spins form alternating (100) layers, 5.9 Å apart.", "This is the lowest state found from 14 collinear starts. The list's distances and energies, per Fe or Cr atom, are from rougher runs with fewer k-points, on the structure relaxed from parallel spins. With the two compared states relaxed and with the full k-points, this state lies 4.3 meV per Fe or Cr atom below parallel spins. The list leaves out further states, from +18.2 up."]}}